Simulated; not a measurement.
{"formula": "Gd5V2O12", "space_group": "C2", "property": "relaxed structure and formation energy", "method": {"name": "r²SCAN+U (U = 1 eV on V)", "program": "dft", "known_error": "On oxides and halides with a U in our tests, it missed measured formation enthalpies by 0.03 eV per atom and volumes by 1% on average. Its competing phases and elements may have used any of our builds. Put on one zero, their energies agreed within 0.13 meV per atom in nine of ten, but about one magnetic run in fifty ended in another state."}, "notes": ["A learned potential took the relaxation's first steps, and DFT finished it. No distortion of lower symmetry was looked for, except any that an order of spins or orbitals brings, so the crystal may be unstable against one.", "The hull is built from a list of measured and predicted phases of these elements, in the same method. Most of those were relaxed by a learned potential and then loosely by DFT, which in a few left the potential's cell as it was.", "The energies of the metals with a U, and of O₂, F₂ and Cl₂, each have a shift that is fitted to measured formation enthalpies.", "A label such as Gd1 counts that element's sites, in the structure's order.", "The formation energy is relative to ferromagnetic hcp Gd, V's fitted energy and O₂'s fitted energy.", "Our list of phases has no other structure of this formula, so none was compared.", "In our tests on oxides, the gap in r²SCAN with a U missed measured ones by 0.5 eV on average, and was about as often too wide as too narrow.", "r²SCAN+U can choose the wrong magnetic order, or give one to a crystal that really has none."], "caution": "Some of these results are doubtful; see the notes after them.", "structure": {"cell": {"a": 12.257, "b": 5.861, "c": 7.372, "beta": 107.47}, "sites": [["Gd", "2a", 0, 0, 0], ["Gd", "4c", 0.1906, 0.5014, 0.3321], ["Gd", "4c", 0.1925, 0.5026, 0.8575], ["V", "2b", 0, 0.2664, 0.5], ["V", "2b", 0, 0.793, 0.5], ["O", "4c", 0.0003, 0.5059, 0.3245], ["O", "4c", 0.0011, 0.9885, 0.6803], ["O", "4c", 0.1535, 0.251, 0.0773], ["O", "4c", 0.1544, 0.7509, 0.078], ["O", "4c", 0.1563, 0.7408, 0.577], ["O", "4c", 0.1563, 0.2549, 0.5768]], "relaxed_in": "r²SCAN+U (U = 1 eV on V)", "before_relaxation": {"source": "a guess, made by putting other elements into another crystal's structure, and relaxing or resizing it with learned potentials", "space_group": "C2", "cell": {"a": 12.281, "b": 5.842, "c": 7.371, "beta": 107.49}, "sites": [["Gd", "2a", 0, 0, 0], ["Gd", "4c", 0.1895, 0.5018, 0.3313], ["Gd", "4c", 0.192, 0.5019, 0.8573], ["V", "2b", 0, 0.2596, 0.5], ["V", "2b", 0, 0.7926, 0.5], ["O", "4c", 0.0002, 0.5069, 0.3246], ["O", "4c", 0.0013, 0.9933, 0.6824], ["O", "4c", 0.1537, 0.2504, 0.0775], ["O", "4c", 0.1543, 0.75, 0.0776], ["O", "4c", 0.1562, 0.7432, 0.5771], ["O", "4c", 0.157, 0.257, 0.5772]]}}, "values": {"formation_energy_eV_per_atom": -3.428, "energy_above_hull_meV_per_atom": 8, "band_gap_eV": 1.33, "gap_is_direct": false, "least_direct_gap_eV": 1.51, "density_g_per_cm3": 7.1, "volume_Å3_per_atom": 13.29, "magnetic_order": "ferrimagnetic", "kind_of_order_is_decided_in_this_method": false, "net_moment_μB_per_formula_unit": 8.0, "dimensions_of_bonding": 3, "is_polar": true, "nearest_neighbours_Å": {"V–O": 1.75, "Gd–O": 2.31}, "neighbours": {"Gd1": "6 O (4 at 2.32 and 2 at 2.36 Å) [GdO₆ octahedron, angles 78 to 102°]", "Gd2 and Gd3": "7 O at 2.31 to 2.46 Å", "V1": "6 O (2 at 1.83, 2 at 1.91 and 2 at 2.10 Å) [VO₆ octahedron, uneven bonds, angles 78 to 98°]", "V2": "6 O (2 at 1.75, 2 at 1.85 and 2 at 2.12 Å) [VO₆ octahedron, uneven bonds, angles 75 to 98°]", "O1": "2 V at 1.91 and 2.12 Å and 2 Gd at 2.32 and 2.34 Å", "O2": "2 V at 1.75 and 2.10 Å (92° apart) and 1 Gd at 2.36 Å", "O3 and O4": "4 Gd at 2.31 to 2.34 Å", "O5 and O6": "1 V at 1.83 to 1.85 Å and 3 Gd at 2.33 to 2.46 Å"}, "shortest_distances_of_other_pairs_Å": {"V–V": 2.77, "Gd–V": 3.26, "Gd–Gd": 3.51}, "lowest_mixture_of_other_formulas": [{"formula": "GdVO4", "space_group": "I4_1/amd", "share_of_atoms": 0.474, "formation_energy_eV_per_atom": -3.179, "structure_is_from": "the Materials Project"}, {"formula": "Gd2O3", "space_group": "Ia-3", "share_of_atoms": 0.395, "formation_energy_eV_per_atom": -3.81, "structure_is_from": "the Materials Project"}, {"formula": "GdVO3", "space_group": "Pnma", "share_of_atoms": 0.132, "formation_energy_eV_per_atom": -3.236, "structure_is_from": "the Materials Project"}], "energy_above_that_mixture_meV_per_atom": 8}, "notes_on_the_results": {"notes": ["Through its 6 O, Gd1 shares edges with 2 Gd, and corners with 8 Gd (Gd–O–Gd 123°) and 4 V. Through its 7 O, Gd2 shares edges with 6 Gd and 2 V, and corners with 3 Gd and 2 V. Through its 7 O, Gd3 shares edges with 7 Gd and 2 V, and corners with 3 Gd. Through its 6 O, each V shares edges with 4 Gd and 2 V, and corners with 4 Gd.", "The relaxed crystal is itself among the listed phases, one built by analogy with a form of Tm₅V₂O₁₂.", "The magnetic order is undecided, since the lowest states are too close to rank with confidence.", "Occupations of the d shells' natural orbitals, out of 1 for each spin, with U = 1 eV on V: V1, majority 0.95, 0.37, 0.29, 0.25, 0.23 and minority 0.33, 0.29, 0.20, 0.19, 0.11; V2, majority 0.40, 0.37, 0.29 × 2, 0.27 and minority 0.38, 0.37, 0.28, 0.26, 0.24.", "The electrons with a U may settle in several states, and this is the lowest that a search found in this cell.", "The band gap is indirect, from the zone-boundary point k = (0.5, 0.5, −0.5) to Γ. Both edges of the gap belong to the majority spin. The least direct gap within one spin lies at the zone-boundary point k = (0.5, 0.5, −0.5). Here k is in the reciprocal axes of the conventional cell."]}, "run_times": {"relaxation_and_ground_state": ["The learned potential PET-OMat, first guess at the structure, which DFT may not use (19 atoms): 8 s on 4 vCPUs (Intel Xeon).", "r²SCAN+U single point, 12 runs (19 atoms, spin-polarised): from 23 s (30 k-points, light settings) to 31 s (36 k-points) on 4 vCPUs (AMD EPYC), summing to 5.4 min.", "r²SCAN+U single point, 23 runs (spin-polarised): from 9 s (19 atoms, 36 k-points, light settings) to 72 s (38 atoms, 90 k-points) on 16 vCPUs, summing to 8.0 min.", "r²SCAN+U search for the lowest filling of the orbitals, 2 runs (19 atoms, 15 k-points, spin-polarised, light settings): 42 s to 2.8 min each on 4 vCPUs (AMD EPYC).", "r²SCAN+U relaxation (19 atoms, 36 k-points, spin-polarised, 8 steps): 26 s on 16 vCPUs (AMD EPYC).", "r²SCAN+U single point with band energies, 3 runs (19 atoms, 180 k-points, spin-polarised): from 35 s (bands at 15 k-points) to 62 s (bands at 108 k-points) on 16 vCPUs (AMD EPYC), summing to 2.3 min.", "Together these used 3.5 vCPU-hours."]}}